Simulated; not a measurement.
{"formula": "RbVBr3", "space_group": "P6_3/mmc", "property": "magnetic ground state among collinear orders", "method": {"name": "r²SCAN+U+rVV10 (U = 1 eV on V)", "program": "dft", "known_error": "On oxides and halides with a U in our tests, it told rightly whether a magnet has a net moment or is an antiferromagnet in 158 of 184, missed measured ordered moments by 0.3 μB on average, and gave an order to 10 of 11 that really have none. Its competing phases and elements may have used one too. Put on one zero, their energies agreed within 0.13 meV per atom in nine of ten, but about one magnetic run in fifty ended in another state."}, "notes": ["The moments are spins alone, and a site's is that within a sphere whose radius is about 0.4 of its atom's shortest bond.", "In our tests on five chlorides and bromides, the gap in r²SCAN with a U was up to 1.5 eV too narrow."], "caution": "Some of these results are doubtful; see the notes after them.", "values": {"magnetic_order": "antiferromagnetic", "kind_of_order_is_decided_in_this_method": true, "net_moment_μB_per_formula_unit": 0.0, "site_moments_μB": {"V": [2.53, -2.53]}, "list_of_orders": [{"order": "the ground state's order (spins opposed in all of the V–V pairs at 3.20 Å and 2/3 at 7.36 Å)", "energy_meV_per_magnetic_atom": -85}, {"order": "spins opposed in all of the V–V pairs at 3.20 Å and none at 7.36 Å", "energy_meV_per_magnetic_atom": -85}, {"order": "spins opposed in half of the V–V pairs at 3.20 Å and 2/3 at 7.36 Å", "energy_meV_per_magnetic_atom": -44}, {"order": "spins opposed in half of the V–V pairs at 3.20 Å and none at 7.36 Å", "energy_meV_per_magnetic_atom": -44}, {"order": "parallel spins", "energy_meV_per_magnetic_atom": 0}]}, "structure": {"cell": {"a": 7.388, "c": 6.256}, "sites": [["Rb", "2c", "1/3", "2/3", 0.25], ["V", "2a", 0, 0, 0], ["Br", "6h", 0.8343, 0.6686, 0.25]], "relaxed_in": "r²SCAN+U+rVV10 (U = 1 eV on V)", "starting_structure": "a measured one from the Crystallography Open Database"}, "ground_state": {"method": "r²SCAN+U+rVV10", "program": "dft", "energy_above_hull_meV_per_atom": 0}, "notes_on_the_results": {"notes": ["By their coarse meshes of k-points, the list's energies can be several meV off.", "Spins are opposed in all of the V–V pairs at 3.13 Å. The spins form alternating (102) layers, 2.8 Å apart.", "This is the lowest state found from seven collinear starts. The list's distances and energies, per V, are from rougher runs with fewer k-points, on the structure relaxed from parallel spins. With the two compared states relaxed and with the full k-points, this state lies 95 meV per V below parallel spins. The list leaves out further states, from −0.6 up."]}}